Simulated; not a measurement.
{"series": "A molecule breaks one of a surface atom's bonds (the etchant: HF; the proton's relay: NH₃; the surface: amorphous SiO₂ with 1.4 free OH per nm²; the site: 2; the atom's end groups at first: F; the kind of bond: one to the solid; the earlier steps' gas: HF)", "what_changes": "the number of earlier steps on that atom", "about": "These values are gathered from the members' own records, and the series may have further members that aren't given here. A pair of members is compared in the methods that have both. The methods disagree on it if two put it in opposite orders, each by more than any stated margin, and it's otherwise too close to tell if one is within that margin. Signs are counted likewise. A percentage is null where the mean size is within the margin. Agreement between methods doesn't show that they're right.", "quantities": [{"quantity": "the adsorption energy, in eV", "methods_and_checks": ["Plane-wave PAW DFT on slabs in VASP 6.6.1, with no zero-point terms. A learned potential proposed the structures, r²SCAN+rVV10 converged them, and any other method is a single point on those. Where 17 saddles from the same search were set against experiments, mostly for small molecules on silicon and metals, r²SCAN+rVV10's energy from the gas was off by 0.38 eV on average (70% of their mean size), and too low in 16. Against seven measured activation energies of eliminations from silanes, halodisilanes and germanes in the gas, r²SCAN+rVV10 with zero-point terms was off by 0.18 eV on average (8%), and missed our mark on the changes between like reactions (0.28 eV off, or about 100% of their mean size). On those molecules ωB97M-V (7%) and CCSD(T) (5%) met our marks. The highest step of one atom's removal didn't predict the measured activation energies of eight whole etches of Si and SiO₂, and missed our mark. Three of those, all by halogens or their atoms, had a stage for which no path to a stable product was found, and the other five were off by 0.8 eV on average (about 80%). These checks, and any counts of repeated searches, are from calculations in our DFT code, another code. The quickest 26 of 28 steps that were searched afresh in both codes had the same sort of outcome, though in one a search found only a part of the path. Their r²SCAN+rVV10 barriers and other energies differed by a mean 0.018 eV (under 2%), and by at most 0.05 eV but for two reaction energies (0.13 and 0.28 eV), whose searches probably found different products. The other 2 weren't compared. RPBE has no dispersion term, so can put a state that dispersion binds, as it does a large adsorbed molecule, far too high. The methods' agreement is therefore also counted without it. A value “on a cluster” is a hybrid's on the slab, corrected to the named method on a cluster that is cut from it, and so isn't independent of that hybrid's."], "members": [{"member": "0, (*O)₃SiF, bond to *O (a back bond)", "note": "Its own record lists a doubt. Its path starts with one bond already parted, for which no saddle was located.", "r²SCAN+rVV10": -1.32, "CCSD(T) on a cluster": -1.04, "HSE06-D3(BJ)": -1.21, "rev-vdW-DF2": -1.24, "RPBE": -0.6, "ωB97M-V on a cluster": -1.1}, {"member": "2, (*O)SiF₃, bond to *O (a back bond)", "note": "Its own record lists a doubt. Its path starts with one bond already parted, for which no saddle was located.", "r²SCAN+rVV10": -1.43, "HSE06-D3(BJ)": -1.16, "rev-vdW-DF2": -1.24, "RPBE": -0.39, "ωB97M-V on a cluster": -1.07}], "agreement": {"margin": 0.03, "all methods but CCSD(T) on a cluster and RPBE and ωB97M-V on a cluster": {"on_each_member's_sign": {"agree": 2, "disagree": 0}, "on_each_pair's_order": {"agree": 0, "disagree": 1}}, "all methods": {"on_each_member's_sign": {"agree": 2, "disagree": 0}, "on_each_pair's_order": {"agree": 0, "disagree": 1}}, "HSE06-D3(BJ) against r²SCAN+rVV10": {"on_each_member's_sign": {"agree": 2, "disagree": 0}, "on_each_pair's_order": {"agree": 0, "disagree": 1}, "mean_difference": 0.19, "mean_absolute_difference_as_percent_of_the_mean_size": 13.8, "mean_absolute_difference_in_changes_between_members_as_percent_of_their_mean_size": 145.5}, "rev-vdW-DF2 against r²SCAN+rVV10": {"on_each_member's_sign": {"agree": 2, "disagree": 0}, "on_each_pair's_order": {"agree": 0, "disagree": 0, "too_close_to_tell": 1}, "mean_difference": 0.135, "mean_absolute_difference_as_percent_of_the_mean_size": 9.8, "mean_absolute_difference_in_changes_between_members_as_percent_of_their_mean_size": 100.0}, "RPBE against r²SCAN+rVV10": {"on_each_member's_sign": {"agree": 2, "disagree": 0}, "on_each_pair's_order": {"agree": 0, "disagree": 1}, "mean_difference": 0.88, "mean_absolute_difference_as_percent_of_the_mean_size": 64.0, "mean_absolute_difference_in_changes_between_members_as_percent_of_their_mean_size": 290.9}, "ωB97M-V on a cluster against r²SCAN+rVV10": {"on_each_member's_sign": {"agree": 2, "disagree": 0}, "on_each_pair's_order": {"agree": 0, "disagree": 0, "too_close_to_tell": 1}, "mean_difference": 0.29, "mean_absolute_difference_as_percent_of_the_mean_size": 21.1, "mean_absolute_difference_in_changes_between_members_as_percent_of_their_mean_size": 127.3}}}, {"quantity": "the reaction energy, in eV", "methods_and_checks": ["Plane-wave PAW DFT on slabs in VASP 6.6.1, with no zero-point terms. A learned potential proposed the structures, r²SCAN+rVV10 converged them, and any other method is a single point on those. Where 17 saddles from the same search were set against experiments, mostly for small molecules on silicon and metals, r²SCAN+rVV10's energy from the gas was off by 0.38 eV on average (70% of their mean size), and too low in 16. Against seven measured activation energies of eliminations from silanes, halodisilanes and germanes in the gas, r²SCAN+rVV10 with zero-point terms was off by 0.18 eV on average (8%), and missed our mark on the changes between like reactions (0.28 eV off, or about 100% of their mean size). On those molecules ωB97M-V (7%) and CCSD(T) (5%) met our marks. The highest step of one atom's removal didn't predict the measured activation energies of eight whole etches of Si and SiO₂, and missed our mark. Three of those, all by halogens or their atoms, had a stage for which no path to a stable product was found, and the other five were off by 0.8 eV on average (about 80%). These checks, and any counts of repeated searches, are from calculations in our DFT code, another code. The quickest 26 of 28 steps that were searched afresh in both codes had the same sort of outcome, though in one a search found only a part of the path. Their r²SCAN+rVV10 barriers and other energies differed by a mean 0.018 eV (under 2%), and by at most 0.05 eV but for two reaction energies (0.13 and 0.28 eV), whose searches probably found different products. The other 2 weren't compared. RPBE has no dispersion term, so can put a state that dispersion binds, as it does a large adsorbed molecule, far too high. The methods' agreement is therefore also counted without it. A value “on a cluster” is a hybrid's on the slab, corrected to the named method on a cluster that is cut from it, and so isn't independent of that hybrid's."], "members": [{"member": "0, (*O)₃SiF, bond to *O (a back bond)", "note": "Its own record lists a doubt. It's to the lowest product found. The path's own is -2.12 eV in r²SCAN+rVV10.", "r²SCAN+rVV10": -2.17, "HSE06-D3(BJ)": -2.04, "rev-vdW-DF2": -1.83, "RPBE": -1.53}, {"member": "1, (*O)₂SiF₂, bond to *O (a back bond)", "note": "Its own record lists a doubt. It's to the lowest product found, which is at another bond or site than the path. The path's own is -0.42 eV in r²SCAN+rVV10.", "r²SCAN+rVV10": -0.57, "HSE06-D3(BJ)": -0.55, "rev-vdW-DF2": -0.57, "RPBE": -0.59}, {"member": "2, (*O)SiF₃, bond to *O (a back bond)", "note": "Its own record lists a doubt. It's to the lowest product found. The path's own is -0.04 eV in r²SCAN+rVV10.", "r²SCAN+rVV10": -0.12, "HSE06-D3(BJ)": -0.04, "rev-vdW-DF2": -0.15, "RPBE": -0.47}], "agreement": {"margin": 0.03, "all methods but RPBE": {"on_each_member's_sign": {"agree": 3, "disagree": 0}, "on_each_pair's_order": {"agree": 3, "disagree": 0}}, "all methods": {"on_each_member's_sign": {"agree": 3, "disagree": 0}, "on_each_pair's_order": {"agree": 3, "disagree": 0}}, "HSE06-D3(BJ) against r²SCAN+rVV10": {"on_each_member's_sign": {"agree": 3, "disagree": 0}, "on_each_pair's_order": {"agree": 3, "disagree": 0}, "mean_difference": 0.0767, "mean_absolute_difference_as_percent_of_the_mean_size": 8.0, "mean_absolute_difference_in_changes_between_members_as_percent_of_their_mean_size": 5.4}, "rev-vdW-DF2 against r²SCAN+rVV10": {"on_each_member's_sign": {"agree": 3, "disagree": 0}, "on_each_pair's_order": {"agree": 3, "disagree": 0}, "mean_difference": 0.103, "mean_absolute_difference_as_percent_of_the_mean_size": 12.9, "mean_absolute_difference_in_changes_between_members_as_percent_of_their_mean_size": 18.0}, "RPBE against r²SCAN+rVV10": {"on_each_member's_sign": {"agree": 3, "disagree": 0}, "on_each_pair's_order": {"agree": 3, "disagree": 0}, "mean_difference": 0.09, "mean_absolute_difference_as_percent_of_the_mean_size": 35.3, "mean_absolute_difference_in_changes_between_members_as_percent_of_their_mean_size": 48.3}}}]}